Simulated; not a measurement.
{"formula": "NiAuZn", "space_group": "Cm", "property": "Mössbauer parameters", "of": {"nucleus": "197Au"}, "method": {"name": "r²SCAN", "program": "dft", "known_error": "Those of linear gold(I) were 11 to 38% too small, and those of square-planar gold(III) up to 1.9 mm/s off, most of all where the measured one is near zero."}, "notes": ["Spin–orbit coupling is left out, which can move the gradients at and beside Au. In our tests it moved some heavy elements' by next to nothing, and Bi's in Bi₂Se₃ by over half.", "Where the asymmetry is near 1, the signs and Vzz's axis say little."], "values": {"sites": {"Au1": {"isomer_shift_mm_per_s": null, "quadrupole_splitting_mm_per_s": 1.16, "Vzz_1e21_V_per_m2": 9.6, "asymmetry": 0.94, "Vzz_axis": "along b"}, "Au2": {"isomer_shift_mm_per_s": null, "quadrupole_splitting_mm_per_s": 1.08, "Vzz_1e21_V_per_m2": 10.1, "asymmetry": 0.21, "Vzz_axis": "at 26° to its shortest bond (to Zn)"}}}, "structure": {"cell": {"a": 8.371, "b": 3.793, "c": 5.416, "beta": 106.01}, "sites": [["Ni", "2a", 0, 0, 0], ["Ni", "2a", 0.3466, 0, 0.6953], ["Au", "2a", 0.0132, 0, 0.527], ["Au", "2a", 0.6775, 0, 0.3105], ["Zn", "2a", 0.3471, 0, 0.1542], ["Zn", "2a", 0.6809, 0, 0.8286]], "relaxed_in": "r²SCAN", "starting_structure": "a calculated one from the Alexandria database"}, "ground_state": {"method": "r²SCAN", "program": "dft", "energy_above_hull_meV_per_atom": 50, "magnetic_order": "none"}, "notes_on_the_results": {"notes": ["The parameters are for atoms at rest. Velocities are for the γ ray of 77.3 keV. The splitting has the sign of eQVzz, for the ground level's tabulated quadrupole moment Q of +547 mb (Stone, IAEA, INDC(NDS)-0833, 2021). A site's number counts its element's sites in the structure's order.", "At Au1 the isomer shift comes out as +2.26 mm/s.", "At Au2 the isomer shift comes out as +1.99 mm/s.", "By Löwdin's projections in the DFT code, Au1's d orbitals hold 9.74 electrons, and dxy + dx²−y² − (dxz + dyz)/2 − dz² is −0.01, with z along the axis of Vzz; Au2's d orbitals hold 9.74 electrons, and dxy + dx²−y² − (dxz + dyz)/2 − dz² is 0.00, with z along the axis of Vzz. These counts move charge from anions to cations, so they compare only between sites with like neighbours, and to about 0.03 electron. A positive imbalance makes Vzz more positive, but uneven p orbitals, which aren't counted, often outweigh it.", "The isomer shift is against a source in Pt, from the density at the nucleus by a straight line that is fitted to the measured shifts of 12 sites. It misses those by nearly a fifth of their range, so the shift isn't given as a value."]}, "run_times": {"this_property": ["r²SCAN single point with electric field gradients (6 atoms, 4,992 k-points): 27 s on 16 vCPUs (AMD EPYC).", "r²SCAN single point with electric field gradients on a coarser k-mesh as a check (6 atoms, 2,304 k-points): 3.1 min on 4 vCPUs (Intel Xeon).", "r²SCAN single point (6 atoms, 1,323 k-points): 15 s on 16 vCPUs (AMD EPYC).", "Together these used 24 vCPU-minutes."]}}